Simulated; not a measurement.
{"formula": "Cs4Rb2Zn2O5", "space_group": "Cm", "property": "refractive index and optical absorption", "method": {"name": "r²SCAN by independent particles, moved to HSE06's gap, without excitons, local fields, phonons or spin–orbit coupling", "program": "dft", "known_error": "In our tests on 54 crystals with direct gaps over 1.2 eV, it missed the refractive index measured below the gap by 3% on average, while Abbe numbers were about a quarter too high, and absorption near the edge was often only half the measured."}, "notes": ["The onsets share the error of HSE06's gap. In our tests on 31 oxides and halides of Zn, Cd, Ga, In, Ge, Sn or Sb, HSE06's gap was nearly always narrower than the measured one, by 0.55 eV on average.", "The remaining notes are on the crystal's structure and ground state.", "The gap of an oxide of Zn, Cd, In or tetravalent Sn in r²SCAN is often half the real one."], "structure": {"cell": {"a": 7.35, "b": 12.147, "c": 7.111, "beta": 93.51}, "sites": [["Cs", "2a", 0, 0, 0], ["Cs", "2a", 0.2856, 0, 0.5902], ["Cs", "4b", 0.1385, 0.2878, 0.7906], ["Rb", "4b", 0.1384, 0.2697, 0.2939], ["Zn", "2a", 0.4342, 0, 0.1214], ["Zn", "2a", 0.8393, 0, 0.4788], ["O", "2a", 0.6118, 0, 0.3305], ["O", "4b", 0.3353, 0.1345, 0.033], ["O", "4b", 0.4446, 0.3641, 0.5487]], "relaxed_in": "r²SCAN", "starting_structure": "a calculated one from the Open Quantum Materials Database"}, "values": {"refractive_index_at_long_wavelengths": 1.81, "electronic_permittivity": 3.28, "refractive_index_at_589_nm": 1.87, "refractive_index_at_589_nm_by_polarisation": {"at 34° from c": 1.81, "along b": 1.89, "at 38° from a": 1.9}, "birefringence_at_long_wavelengths": 0.066, "birefringence_at_589_nm": 0.091, "abbe_number": 18, "onset_of_direct_absorption_at_1_per_μm_eV": 3.23, "onset_above_band_gap_eV": 0.17, "onset_of_direct_absorption_at_10_per_μm_eV": 3.85, "direct_absorption_at_589_nm_per_μm": 0, "efficiency_of_an_ideal_solar_cell_0.5_μm_thick_by_direct_absorption_percent": 2.5}, "ground_state": {"method": "r²SCAN", "program": "dft", "energy_above_hull_meV_per_atom": 8, "magnetic_order": "none"}, "notes_on_the_results": {"notes": ["Every transition is moved up by 0.90 eV, which makes the least direct gap 3.19 eV, as in HSE06. The band gap in HSE06 is 3.05 eV, and without phonons nothing is absorbed between the two.", "The transition across r²SCAN's least direct gap, at Γ, is weak: its Kane energy 2|p|²/m is 0.94 eV, as a mean over polarisations. No transition at that point up to 3.0 eV higher has a mean Kane energy of 1 eV.", "Some polarisation reaches 1 per μm at 3.19 eV, and at 3.83 eV all of them do, a spread of 0.64 eV. The first polarisation lies at 39° from a and the last at 36° from c, 90° apart.", "Up to 10 eV, the mean ε₂, smoothed by 0.1 eV, has peaks of 0.85 at 3.9 eV, 1.5 at 4.7 eV and 3.1 at 6.4 eV.", "Sunlight (AM1.5G) offers 1.6 mA/cm² above the band gap of 3.05 eV, of which a film 500 nm thick on a mirror, with no reflection at its front, absorbs 1.0 by direct transitions. With only the radiative loss of a perfect absorber with that gap, a film's efficiency would be 2.5%."]}, "run_times": {"this_property": ["HSE06 single point with band energies (13 atoms, 32 k-points, bands at 4 k-points): 58 s on 16 vCPUs (Intel Xeon).", "r²SCAN single point with independent-particle optics (13 atoms, 60 k-points, 30-point k-mesh for the optics, 113 bands, k·p interpolation between the k-points): 2.5 min on 4 vCPUs (Intel Xeon).", "r²SCAN single point with independent-particle optics (13 atoms, 60 k-points, 1 k-point for the optics, 23 empty bands): 89 s on 4 vCPUs (Intel Xeon).", "Together these used 31 vCPU-minutes."]}}